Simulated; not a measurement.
{"fragment": "cyclo[C(CHCH)CHCHCHCH]", "formula": "C7H6", "face": "Ir(111)", "about": "Part of a network of reactions for the thermal atomic layer deposition of Ir on itself. The slab was cut from the crystal at rev-vdW-DF2's lattice (a = 3.859 Å), and is 11.1 Å thick, with its lowest 67% of atoms held. In rev-vdW-DF2's tests of this slab with Cl, CO and an adatom, a finer k-mesh than the energies' moved an energy of adsorption by up to 0.02 eV (1.0%), a wider cell (where the site was the same) by 0.05 eV (2.3%), and more held layers by 0.06 eV (2.9%), where the percentages are of those energies' mean size.", "method": "Plane-wave PAW DFT. rev-vdW-DF2 made the structures and vibrations, from starts that learned potentials proposed, and r²SCAN+rVV10, optB88-vdW and RPBE are single points on those structures. optB88-vdW is close kin to rev-vdW-DF2, so their agreement shows little, and RPBE has no dispersion, so it binds large fragments too weakly. A star marks what is adsorbed. Each fragment is alone in its cell on a clean face, where a film that grows is crowded and rough. Energies are electronic, with no zero-point energy unless they say so. The slab is Ir96, with its lowest 64 atoms held, in a cell of 1.03 nm² by 27.5 Å, with a dipole correction. Its k-mesh is 2×2 shifted for structures and 3×3 shifted for energies, which are extrapolated from a Gaussian smearing of 0.2 eV. Each energy had a search for lower electronic states. rev-vdW-DF2's also tested for a magnet, and the other methods have spin only where it found one. Free molecules and solids were relaxed in rev-vdW-DF2 too, in cells and meshes of their own, and each method has one cutoff for them and the slab. Atoms count as bonded within 1.22 times the sum of their covalent radii plus 0.1 Å, and hollows of different stacking aren't told apart. Wavenumbers are with the slab held still, so by the reduced mass the stretch of a bond to one of its atoms is too low, by up to about half where that atom is much the lighter.", "search": "The learned potential PET-MAD relaxed 112 starts, which were made by docking it at random sites. It then tried 96 changes to the lowest. Another learned potential relaxed 144 more starts. DFT relaxed 3 of the proposed structures.", "known_errors": ["Against 9 binding energies of H, O and small molecules on Ru, Rh and Ir, derived from measurements, the mean absolute error was 0.33 eV (29% of the mean size) in rev-vdW-DF2, 0.49 (43%) in r²SCAN+rVV10, 0.33 (29%) in optB88-vdW and 0.29 (25%) in RPBE. In rev-vdW-DF2, all of them were too strong. RPBE's error is mostly that of NH₃ and two alkanes, which it binds too weakly or not at all. In rev-vdW-DF2, 7 differences between them of over 0.2 eV (0.61 on average) were 25% off, and 100% had the right sign. So rev-vdW-DF2 missed our pass mark (0.2 eV and 25%, with differences under 50% off and 85% right in sign). Trends between faces are barely tested. No measured case had a halogen, a precursor or a large ligand, or was on Mo or a compound.", "A random 75 early fragments were searched again, about three times as hard and from another seed. In rev-vdW-DF2 that found a state over 0.1 eV lower (3% of a mean formation energy) in 6 of them, by at most 0.8 eV. The larger ones among them had had about 50 to 65 starts on PET-MAD, where later ones have 112."], "first_starts_that_became_something_else_on_PET-MAD": {"cyclo[C(CHCH)CHCCHCH]* + H*": 5, "cyclo[C(CCH)CHCHCHCH]* + H*": 5, "cyclo[C(CHCH)CCHCHCH]* + H*": 4, "[CH]1[CH][CH][C]2([CH]1)[CH][CH]2*": 1, "others": 6}, "formation_energy_eV": {"reaction": "7 CH4(g) → cyclo[C(CHCH)CHCHCHCH]* + 11 H2(g)", "rev-vdW-DF2": 5.56, "r²SCAN+rVV10": 6.11, "optB88-vdW": 5.79, "RPBE": 8.32, "range": "2.76 eV, 43% of their mean size (0.55 eV without RPBE)", "signs": "agree"}, "in_rev-vdW-DF2": {"bonded": "C to 2 Ir; C to 1 Ir (×6)", "bonds_to_the_slab_Å": {"C1–Ir(s)": [2.02, 2.26], "C3–Ir(s)": [2.17], "C5–Ir(s)": [2.34], "C6–Ir(s)": [2.13], "C8–Ir(s)": [2.21], "C10–Ir(s)": [2.23], "C12–Ir(s)": [2.16]}, "own_bonds_Å": {"C1–C3": 1.44, "C3–C5": 1.46, "C5–C6": 1.49, "C6–C8": 1.49, "C8–C10": 1.44, "C5–C12": 1.44, "C10–C12": 1.49}, "bader_charge_e": -0.34, "bader_charges_e": {"C1": -0.24, "C3": -0.07, "C5": -0.06, "C6": -0.09, "C8": -0.08, "C10": -0.08, "C12": -0.09}, "work_function_eV": {"clean": 5.75, "with_it": 4.46}, "d_band_centre_of_the_bonded_atoms_when_clean_eV": -2.13, "largest_move_of_a_slab_atom_Å": 0.22, "wavenumbers_cm-1": "134 159 192 280 347 379 405 466 495 530 588 628 678 752 785 808 827 840 864 894 907 942 949 1037 1057 1113 1183 1194 1242 1275 1317 1348 1396 2903 3001 3028 3081 3091 3102", "poses_and_their_eV_above_it_on_the_structures_mesh": [["C to 2 Ir; C to 1 Ir (×6)", 0.0], ["C to 2 Ir; C to 1 Ir (×6)", 0.03], ["C to 1 Ir (×6)", 0.71]], "structure_Å": "C1 0.00 0.00 1.71; H2 0.12 -0.96 2.24; C3 -1.11 0.80 2.17; H4 -1.80 0.34 2.89; C5 -1.18 2.26 2.09; C6 -2.49 2.97 2.10; H7 -3.30 2.55 2.71; C8 -2.17 4.42 2.23; H9 -2.86 5.12 2.68; C10 -0.74 4.58 2.24; H11 -0.23 5.43 2.70; C12 -0.11 3.23 2.15; H13 0.86 3.02 2.59; Ir(s) -1.57 0.31 0.11; Ir(s) 1.22 0.35 0.13; Ir(s) -0.13 2.75 0.05; Ir(s) -2.95 2.72 0.03; Ir(s) -1.54 5.10 0.22"}, "run_times": ["a search for a fragment's poses with the learned potential PET-MAD (109 atoms): 813 s on 16 vCPUs (AMD EPYC).", "relaxations with a learned potential, and not DFT (109 atoms): 22 s on one shared H100.", "rev-vdW-DF2 relaxation of a slab, 4 runs (96 to 109 atoms): 58 to 257 s each on 16 vCPUs (AMD EPYC).", "rev-vdW-DF2 single point on a slab, with a search for lower electronic states, 3 runs (96 to 109 atoms): 30 to 679 s each on 16 vCPUs (AMD EPYC).", "r²SCAN+rVV10 single point on a slab, with a search for lower electronic states, 2 runs (96 to 109 atoms): 206 to 339 s each on 16 vCPUs (AMD EPYC).", "optB88-vdW single point on a slab, with a search for lower electronic states, 2 runs (96 to 109 atoms): 52 to 122 s each on 16 vCPUs (AMD EPYC).", "RPBE single point on a slab, with a search for lower electronic states, 2 runs (96 to 109 atoms): 39 to 71 s each on 16 vCPUs (AMD EPYC).", "rev-vdW-DF2 force constants of an adsorbate by finite differences in the DFT code, 3 runs (109 atoms): 712 to 988 s each on 16 vCPUs (AMD EPYC)."]}